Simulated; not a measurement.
{"formula": "Ge2SbO6", "space_group": "C2/c", "property": "optical response and colour of a metal", "method": {"name": "r²SCAN", "program": "dft", "known_error": "In our tests on 21 metals, its reflectance near 633 nm missed the measured one by 4 percentage points in the median, but by 19 to 28 in copper, TiN and AuAl₂, and in an earlier test by 38 in VN."}, "notes": ["The spectrum is that of independent particles, without local fields or spin–orbit coupling. The free electrons' damping isn't calculated, but taken as 0.1 eV. The transitions between bands are smeared by 0.1 eV, and their lifetimes, which would smooth peaks and dips, are left out.", "A reflectance is a flat surface's at normal incidence, and the colour is that of its mirror reflection in daylight. They and ε are means over polarisations. The film is free-standing and has that mean ε, and the sunlight is AM1.5G. The sphere is far smaller than the wavelength, and a value for a range is a mean over photon energy."], "caution": "The crystal's structure or ground state is in some doubt; see the notes after the results.", "structure": {"cell": {"a": 10.108, "b": 9.346, "c": 5.695, "beta": 110.37}, "sites": [["Ge", "8f", 0.1947, 0.082, 0.2391], ["Sb", "4e", 0, 0.3871, 0.25], ["O", "8f", 0.1163, 0.4355, 0.6342], ["O", "8f", 0.1296, 0.0203, 0.4677], ["O", "8f", 0.1444, 0.2602, 0.1864]], "relaxed_in": "r²SCAN", "starting_structure": "a calculated one from the Materials Project"}, "values": {"unscreened_plasma_energy_of_free_electrons_eV": null, "polarisation_of_plasmon_and_onset": "none, as they are those of the mean ε", "lowest_plasmon_eV": null, "interband_onset_eV": null, "reflectance_percent": {"450 nm": 13, "550 nm": 10, "633 nm": 7, "650 nm": 7}, "permittivity_at_633_nm": {"ε1": 3.0, "ε2": 0.05}, "interband_ε2": {"0.5 eV": 2.9, "0.75 eV": 2.0, "1 eV": 2.5, "1.25 eV": 1.9, "1.5 eV": 0.51, "2 eV": 0.02, "3 eV": 1.0, "5 eV": 1.1}, "colour_CIELAB": {"L*": 37, "a*": -2, "b*": -10, "C*": 10}, "sunlight_absorbed_by_an_opaque_piece_percent": 85, "daylight_through_a_10_nm_film_percent": 97, "width_of_hyperbolic_range_eV": 0.58, "absorption_of_a_small_sphere_in_water_um2_per_um3": {"400 to 700 nm": 1.4, "700 to 1350 nm": 5.5}, "mean_interband_ε2_from_800_to_2500_nm": 1.9}, "ground_state": {"method": "r²SCAN", "program": "dft", "energy_above_hull_meV_per_atom": 177, "magnetic_order": "none"}, "notes_on_the_results": {"notes": ["In this method it is a semimetal, whose few free carriers depend on how the Fermi level is smeared. Their plasma energy comes out about 1.3 eV (1.7 along c, 1.1 perpendicular to the bc plane and 1.0 along b), which is too rough to count as a value, and the plasmon gets none either.", "Up to 8 eV, the mean ε₂ of the transitions between bands has a local peak of 2.4 at 3.4 eV. It is already over 1 at 0.3 eV, the lowest energy that is looked at, so no onset is given. But it falls under 1 higher up. Counting only energies below 5 eV, it stays there longest from 1.41 eV, and that stretch ends at 3.00 eV.", "At 633 nm, depending on the polarisation, the reflectance runs from 6 to 10%, a contrast of 5 points by the unrounded values.", "Between 0.5 and 5 eV, a small sphere of it in water absorbs with its most prominent peak at 0.85 eV, where its cross-section for each volume is 45 μm² per μm³ and ε is −3.4 + 0.70i for the polarisation that absorbs most. The sphere's plasmon needs ε₁ near −3.5 and a small ε₂.", "From 0.54 eV to 1.12 eV the crystal is hyperbolic: ε₁ is negative for one polarisation and positive for another, and in both larger in size than ε₂. The loss matters least at 0.96 eV, where ε is −1.8 + 0.45i at 5° from c and 3.2 + 1.6i nearly perpendicular to the bc plane. Its lower end is set by the positive ε₁, and just beyond it ε is 3.7 + 3.7i along b. Its upper end is set by the negative ε₁, and just beyond it ε is −0.21 + 0.25i at 6° from c.", "The remaining notes are on the crystal's structure and ground state.", "By the formula's charges, its Sb has a partly filled s shell, so in the real crystal those ions may split into two valences and open a gap. In our tests BaBiO₃, SrBiO₃ and BiO₂ were metals with one Bi site, but had gaps in lower forms with two."]}, "run_times": {"this_property": ["r²SCAN single point with independent-particle optics (18 atoms, 288 k-points, 144-point k-mesh for the optics, 158 bands, k·p interpolation between the k-points): 39 s on 16 vCPUs (AMD EPYC)."]}}